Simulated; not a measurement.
{"property": "core-level binding energies and their shifts (XPS)", "surface": "bare Rh(111)", "species": "ZrCl4 (zirconium tetrachloride), adsorbed whole. Its Zr is bonded to 4 Rh of the surface; 4 of its Cl are each bonded to 1 Rh of the surface.", "structure_from": "r²SCAN+rVV10 in our DFT code relaxed it, after a search with a learned potential. It's the lowest structure found in which the adsorbate stays whole, and its reactions, which may lead lower, weren't searched for. In that functional it lies at -2.87 eV from the clean slab and the free adsorbate.", "series": ["Core levels after adsorption of compounds of Zr on bare Rh(111), changing the ligands", "Core levels after adsorption of the compounds MCl4 on bare Rh(111), changing the central atom M", "Core levels after adsorption of ZrCl4 on the close-packed faces of bare metals, changing the metal"], "slab": "The slab was cut from the bulk crystal, with 4 atomic layers. The lowest 2 are held at the bulk's places. Here its cell has 64 Rh, Zr and 4 Cl in all, on 0.99 nm², which makes 1.01 of the added species per nm².", "definition": "A binding energy is the energy that takes one electron out of that atom's core shell, with the other electrons relaxed and the nuclei held, as in the main line of an X-ray photoelectron spectrum (XPS). It counts from the Fermi level. For a shift from a gas, the clean face's work function is added. A shift is this line less the other, so that a positive one is a higher binding energy. Its initial-state part is the change in the depth of the shell's Kohn–Sham level without a hole, and its final-state part is the rest, which is negative where the hole is better screened. Satellites, multiplets and vibrations are left out.", "method": "Plane-wave PAW DFT in VASP 6.6.1, in r²SCAN, RPBE and PBEsol, all on that one structure, with a cutoff of 450 eV, real-space projectors, Gaussian smearing of 0.15 eV, a Γ-centred 3×3 mesh, and the Coulomb kernel cut off across the vacuum. The PAW files are Rh, Zr_sv and Cl_GW. Each energy is the difference of two self-consistent total energies, with and without the hole (ΔSCF). The hole is spherical and has no spin, and the rest of the core is frozen. The runs have no spin. The electron goes to the Fermi level. Our own classical correction, for a charge and its mirror image with the calculated dipole, takes out the repulsion of the hole's periodic images. Charges are Bader's, from critic2, and count the hole's own. They're only a rough guide to a shift, since a hole makes its atom's basin swell, and the border between two atoms of one element moves easily. So a species' gain of Bader electrons overstates what the hole draws from the slab, most of all where its atom is bonded to the surface. A bond here is a distance within about 0.4 Å of the sum of two covalent radii.", "scale": "The calculation gives only differences, so each functional is made to match one measured line of each element, which no shift depends on: Zr 3d5/2 at 178.8 eV from the Fermi level in zirconium (as given by the X-Ray Data Booklet); Cl 2p3/2 at 207.39 eV in HCl gas (as given by Beach, 1985); Rh 3d5/2 at 307.2 eV from the Fermi level in rhodium (as given by the X-Ray Data Booklet).", "known_errors": "Our lab check was on faces of metals, clean and with atoms or small molecules. r²SCAN missed 19 measured shifts of the substrate's own top atoms by 0.07 eV on average, or 20% of their mean size (RPBE by 0.06 eV and PBEsol by 0.06 eV), and by 0.1 at most, and had the right sign in 15 of the 15 of 0.2 eV or more. It missed 34 binding energies by 0.20 eV on average, or 0.05% (RPBE by 0.26 eV and PBEsol by 0.27 eV), and by 0.7 at most. In a change of those from one species or surface to another it missed by 0.29 eV, or 23% of the changes' mean size. That met our own marks. It had no case like this one, with such a species on this sort of substrate, so these values' errors may be larger. A transition metal's own line in a compound is less sure: r²SCAN missed 6 measured shifts of Ti, Cr, Fe and Co between gases by 0.45 eV on average, or 18% (HSE06 by 0.30 eV). The scale of Zr is set in a metallic crystal, and carries over to other materials less well. On such scales r²SCAN's binding energies of gases were off from measurements by -0.1 to +0.1 eV for Sn, -1.2 to -0.3 eV for Ti, -1.1 to -0.3 eV for Cr, +0.3 to +0.4 eV for Fe and +0.2 to +0.9 eV for Co (at most 0.3%), and no other element was tested. A distance between such a line and another element's has that error too, and shifts between like compounds should be surer. On the molecules by which we chose the PAW files, r²SCAN's shifts differed on average from those of all-electron PySCF, whose whole core relaxes, by 0.05 eV for Zr (2%; 4 molecules; 0.05 eV in the final-state part alone) and 0.09 eV for Cl (3%; 7 molecules; 0.03 eV in the final-state part alone). No all-electron calculation has tested the frozen core of Rh. In tests on Al, Cu or Ru, a line moved by 0.02 eV on average and 0.07 at most with the holes twice as far apart, at the same coverage (6 holes, in PBEsol); by 0.01 eV on average and 0.02 at most with a finer k-mesh (6 holes, in PBEsol); by 0.04 eV on average and 0.14 at most with a cutoff of 600 eV and exact projectors (6 holes, in r²SCAN). At the top of a tall species the holes' distance moved one by 0.11 eV. No thicker slab of a metal was tested. No shift of a surface species from a free molecule was checked against measurements, and such a one also has the error of the face's vacuum level. The lines are for this coverage, and include the field of the species in the other cells. In three PBEsol tests outside metals, a quarter of the coverage moved a line by 0.14 to 0.37 eV, or 14 to 27% of the species' change to the vacuum level. A line also depends on its structure: bonds 0.02 Å shorter moved one molecule's Hf 4f by 0.22 eV.", "substrate": {"about": "Its own lines are of a hole in a supercell of 64 atoms of the bulk crystal, at the slab's calculated lattice. The scales' crystals have lattices of their own, so even a pure metal's line can differ a little from the one that sets its scale.", "binding_energy_eV": {"Rh 3d5/2": {"r²SCAN": 307.22, "RPBE": 307.22, "PBEsol": 307.22}}, "clean_face's_work_function_eV": {"r²SCAN": 5.14, "RPBE": 4.97, "PBEsol": 5.29}, "work_function_with_the_species_in_r²SCAN_eV": 4.97}, "lines": [{"line": "Zr 3d5/2", "atom": "Zr1", "which_is": "Zr in ZrCl4, bonded to 4 Cl, and to 4 Rh of the surface", "atoms_like_it_with_itself": 1, "bond_lengths_ang": {"Cl": [2.51, 2.52, 2.54, 2.57], "surface Rh": [2.35, 2.96, 3.22, 3.24]}, "height_over_the_clean_face's_outermost_heavy_atom_ang": 2.2, "binding_energy_eV": {"r²SCAN": 180.33, "RPBE": 180.18, "PBEsol": 180.11}, "shifts": [{"from": "free ZrCl4's Zr bonded to 4 Cl", "eV": {"r²SCAN": -3.89, "RPBE": -3.84, "PBEsol": -3.56}, "initial-state_part_in_r²SCAN_eV": -0.77, "final-state_part_in_r²SCAN_eV": -3.12}], "in_r²SCAN": {"bader_charge_without_and_with_the_hole_e": [2.01, 1.73], "species'_gain_of_bader_electrons_with_the_hole": 1.11, "correction_for_the_hole's_images_already_included_eV": 0.0}}, {"line": "Cl 2p3/2", "atom": "Cl2", "which_is": "Cl in ZrCl4, bonded to Zr, and to Rh of the surface", "atoms_like_it_with_itself": 4, "bond_lengths_ang": {"Zr": [2.54], "surface Rh": [2.41]}, "height_over_the_clean_face's_outermost_heavy_atom_ang": 2.5, "binding_energy_eV": {"r²SCAN": 198.34, "RPBE": 198.36, "PBEsol": 198.37}, "shifts": [{"from": "free ZrCl4's Cl bonded to Zr", "eV": {"r²SCAN": -2.53, "RPBE": -2.57, "PBEsol": -2.35}, "initial-state_part_in_r²SCAN_eV": 0.1, "final-state_part_in_r²SCAN_eV": -2.63}], "in_r²SCAN": {"bader_charge_without_and_with_the_hole_e": [-0.56, -0.03], "species'_gain_of_bader_electrons_with_the_hole": 0.63, "range_of_the_like_atoms'_initial-state_shifts_from_this_one_eV": [-0.12, 0.05], "correction_for_the_hole's_images_already_included_eV": -0.01}}, {"line": "Rh 3d5/2", "atom": "Rh3", "which_is": "surface Rh bonded to 9 Rh, and to Cl and Zr of the species", "atoms_like_it_with_itself": 3, "bond_lengths_ang": {"Rh": "2.66 to 2.76", "species Cl": [2.48], "species Zr": [3.22]}, "height_over_the_clean_face's_outermost_heavy_atom_ang": 0.1, "binding_energy_eV": {"r²SCAN": 306.92, "RPBE": 306.91, "PBEsol": 306.92}, "shifts": [{"from": "the substrate's own line", "eV": {"r²SCAN": -0.3, "RPBE": -0.31, "PBEsol": -0.3}, "initial-state_part_in_r²SCAN_eV": -0.38, "final-state_part_in_r²SCAN_eV": 0.08}], "in_r²SCAN": {"bader_charge_without_and_with_the_hole_e": [0.04, -0.07], "range_of_the_like_atoms'_initial-state_shifts_from_this_one_eV": [-0.02, 0.04], "correction_for_the_hole's_images_already_included_eV": 0.0}}, {"line": "Rh 3d5/2", "atom": "Rh4", "which_is": "surface Rh bonded to 9 Rh, and to Zr of the species", "atoms_like_it_with_itself": 1, "bond_lengths_ang": {"Rh": "2.61 to 2.77", "species Zr": [2.35]}, "height_over_the_clean_face's_outermost_heavy_atom_ang": -0.1, "binding_energy_eV": {"r²SCAN": 307.12, "RPBE": 307.09, "PBEsol": 307.05}, "shifts": [{"from": "the substrate's own line", "eV": {"r²SCAN": -0.1, "RPBE": -0.13, "PBEsol": -0.17}, "initial-state_part_in_r²SCAN_eV": -0.49, "final-state_part_in_r²SCAN_eV": 0.39}], "in_r²SCAN": {"bader_charge_without_and_with_the_hole_e": [-0.32, -0.38], "correction_for_the_hole's_images_already_included_eV": 0.0}}, {"line": "Rh 3d5/2", "atom": "Rh5", "which_is": "surface Rh bonded to 9 Rh, and to Cl of the species", "atoms_like_it_with_itself": 1, "bond_lengths_ang": {"Rh": "2.64 to 2.76", "species Cl": [2.5]}, "height_over_the_clean_face's_outermost_heavy_atom_ang": 0.1, "binding_energy_eV": {"r²SCAN": 306.93, "RPBE": 306.92, "PBEsol": 306.93}, "shifts": [{"from": "the substrate's own line", "eV": {"r²SCAN": -0.29, "RPBE": -0.3, "PBEsol": -0.29}, "initial-state_part_in_r²SCAN_eV": -0.38, "final-state_part_in_r²SCAN_eV": 0.09}], "in_r²SCAN": {"bader_charge_without_and_with_the_hole_e": [0.07, -0.05], "correction_for_the_hole's_images_already_included_eV": 0.0}}], "agreement_of_the_functionals": {"shifts_whose_sign_they_agree_on": 5, "shifts_whose_sign_they_disagree_on": 0, "their_mean_span": "0.13 eV, or 9% of the shifts' mean size"}, "clean_face's_top_atoms'_binding_energies_in_r²SCAN_eV": ["Rh bonded to 9 Rh, 0.0 Å deep: 306.79", "Rh bonded to 12 Rh, 2.2 Å deep: 307.41"], "structure": {"about": "In Å, with z along the outward normal. The atoms with lines are numbered, and the rest of the species and the slab's nearest atoms follow.", "cell_ang": [[10.714, 0.0, 0.0], [-5.357, 9.279, 0.0], [0.0, 0.0, 20.0]], "atoms": ["Zr1 0.00 0.00 0.00", "Cl2 2.52 0.07 0.31", "Rh3 0.73 -2.34 -2.08", "Rh4 -0.64 0.01 -2.26", "Rh5 -3.27 0.01 -2.07", "Cl -2.55 -0.04 0.33", "Cl 0.20 -2.48 0.33", "Cl 0.10 2.50 0.31", "Rh 2.13 0.00 -2.07", "Rh 0.73 2.38 -2.08", "Rh -1.96 0.79 -4.38", "Rh 0.75 0.78 -4.33", "Rh -0.60 -1.55 -4.36", "Rh 2.07 -4.64 -2.20", "Rh -1.98 2.35 -2.21", "Rh -0.61 -4.65 -2.20", "Rh -5.95 0.01 -2.19", "Rh 2.05 -1.53 -4.29", "Rh -1.97 -2.34 -2.20", "Rh 3.43 -2.33 -2.19", "Rh -4.63 -2.31 -2.20", "Rh -4.63 2.34 -2.19", "Rh 0.73 -3.85 -4.34", "Rh -4.61 0.76 -4.30", "Rh -3.27 -1.53 -4.33", "Rh 4.75 -4.61 -2.20", "Rh -1.93 -6.94 -2.19"]}, "run_times": ["the ground state of a slab in VASP, in PBEsol and then RPBE and then r²SCAN (69 atoms): 1,713 s on 16 vCPUs (AMD EPYC).", "a core hole of a slab in VASP, in PBEsol and then RPBE and then r²SCAN, 5 runs (69 atoms): 1,588 to 2,827 s each on 16 vCPUs (AMD EPYC, Intel Xeon)."]}